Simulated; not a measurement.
{"title": "Bi (second layer) + Ge (top layer) → Bi (top layer) + Ge (second layer), on Si(001)-2×1, with its top layer of Ge", "sort": "direct exchange between the top two layers", "process": "epitaxy on Si from the vapour, or its doping, pretreatment or contamination", "equation": "Bi (second layer) + Ge (top layer) → Bi (top layer) + Ge (second layer)", "surface": "Si(001)-2×1, with its top layer of Ge: rows of dimers, eight to a cell. It is clean.", "series": [{"series": "direct exchange between the top two layers, as the dopant changes (crystal: Si; face: (001)-2×1; cover: none; top layers: with its top layer of Ge)", "what_changes": "the dopant", "here": "Bi"}, {"series": "direct exchange between the top two layers, as the top layers change (dopant: Bi; crystal: Si; face: (001)-2×1; cover: none)", "what_changes": "the top layers", "here": "with its top layer of Ge"}], "method": {"slab": "The slab has 7 atomic layers, and was built at the bulk's r²SCAN+rVV10 lattice constants. Its lowest two layers are held, as is the underside's ending of H. The top's reconstruction and cover were chosen, and weren't tested against others. For this record DFT relaxed all but the 64 held atoms of the slab's 144 (BiGe₁₆Si₉₅H₃₂), in a periodic cell of 15.37 by 15.37 Å at 90° (2.36 nm²) that is 22.5 Å high.", "dft": "Plane-wave PAW DFT in our DFT code, with a cutoff of 510 eV (around which the plane waves fade out), the single k-point (0.25, 0.25), Gaussian smearing of 0.02 eV and a dipole correction. Structures were converged on r²SCAN+rVV10's own forces, to 0.03 eV/Å unless a doubt says otherwise, by our optimiser, in which a learned potential only chooses the next point. Each energy is then a single point with a search for lower electronic states, magnetic ones included. The values in HSE06-D3(BJ), rev-vdW-DF2 and RPBE are such single points on r²SCAN+rVV10's structures, and not those methods' own minima or saddles. RPBE has no dispersion term, so can put a state that dispersion binds, as it does a large adsorbed molecule, far too high.", "search": "Paths were searched with the potential PET-MAD (PET-MAD-S 1.6, learned from r²SCAN without spin), with D3(BJ) added. It relaxed 32 chains of images to 2 given ends, and found 30 paths, repeats included. 3 of the lowest paths were then tried in DFT. The record gives one that runs downhill from the gas if there is one, and otherwise the lowest, preferring those without side reactions. Each saddle has a negative curvature in DFT, and was followed down on both sides. A lower path, or another reaction altogether, may exist.", "zero_point_terms": "They are harmonic, from the vibrations of 7 atoms at and around the reacting bonds, with all the others held. Each is for r²SCAN+rVV10's own states, and needn't suit a method whose value is between others.", "warnings": "The optimiser's points go through the program's interface for dynamics, which can warn of a trajectory's energy whenever the search jumps to an unrelated structure. A real change of electronic state at a given structure shows against its single point, and is then listed as a doubt."}, "known_errors": ["This sort of step hasn't been checked against measurements. Where 17 of our saddles' energies from the gas were set against experiments, mostly for small molecules on silicon and metals, r²SCAN+rVV10 was off by 0.38 eV on average (70% of their mean size), and too low in 16. On the same structures the error was 0.30 eV (55%) in rev-vdW-DF2, 0.28 eV (51%) in RPBE.", "In 94 random steps of this kind, a second search with two to four times the tries found a path more than 0.1 eV lower, or one with no barrier, in 6, where barriers averaged 1.0 eV. Six slower ones hadn't ended, and neither search can find a mechanism that wasn't among its routes.", "On our structures, mostly of non-metals, VASP's single points repeated 133 of r²SCAN+rVV10's barriers to 0.008 eV on average (1% of their mean size), and 159 reaction energies to 0.012 eV (1%). A finer k-mesh moved such values by under 0.01 eV on average (under 1%), and by 0.17 eV at most.", "Energies are electronic ones, extrapolated to no smearing, with no zero-point, thermal or entropy terms and no spin–orbit coupling. They hold for this slab and coverage, and the slab's size wasn't varied for this case."], "reacting_bonds": {"site_and_mechanism": "the two bonded atoms swap places directly, with no adatom or vacancy to help"}, "outcome": "7 saddles were found on the path.", "values": [{"quantity": "barrier", "definition": "The energy of saddle 4 less that of the surface before the step. It's the path's largest rise from a minimum to a later saddle.", "eV": {"r²SCAN+rVV10": 0.67, "HSE06-D3(BJ)": 0.83, "rev-vdW-DF2": 0.52, "RPBE": 0.56}, "agreement": "The slab's 3 methods with dispersion span 0.31 eV, or 46% of r²SCAN+rVV10's value.", "zero_point_term_to_add_eV": {"r²SCAN+rVV10": -0.02}}, {"quantity": "reverse barrier", "definition": "The energy of saddle 4 less that of the path's end. It's the largest such rise on the way back from the path's end. In RPBE, another of the path's saddles or minima gives a larger value, which is the one given.", "eV": {"r²SCAN+rVV10": 1.83, "HSE06-D3(BJ)": 1.91, "rev-vdW-DF2": 1.5, "RPBE": 1.6}, "agreement": "The slab's 3 methods with dispersion span 0.41 eV, or 22% of r²SCAN+rVV10's value.", "zero_point_term_to_add_eV": {"r²SCAN+rVV10": -0.04}}, {"quantity": "reaction energy", "definition": "The energy of the path's end less that of the surface before the step. It's negative where the step releases energy. The product is the minimum in which this path ends, and may not be the lowest.", "eV": {"r²SCAN+rVV10": -1.16, "HSE06-D3(BJ)": -1.08, "rev-vdW-DF2": -0.98, "RPBE": -1.02}, "agreement": "The slab's 3 methods with dispersion agree on the sign, and span 0.18 eV, or 16% of r²SCAN+rVV10's value. RPBE, without dispersion, has the same sign as r²SCAN+rVV10.", "zero_point_term_to_add_eV": {"r²SCAN+rVV10": 0.01}}], "rate_constants": {"about": "log₁₀ of rates in s⁻¹ over one saddle at one site, by harmonic transition-state theory. Each takes its method's energies, and r²SCAN+rVV10's quantum vibrations of the atoms that the zero-point terms cover, with those under 50 cm⁻¹ raised to that. The spread is that of the methods with dispersion. It isn't the whole error, since tunnelling, other paths, anharmonic motion and the other atoms' entropy are left out. None is given where a barrier is too low for the theory, or from a molecule that the method binds by under 3kT. They haven't been checked against measurements, and aren't rates of growth or etching.", "tables": [{"of": "From the surface before the step over saddle 4.", "rates": [{"celsius": 400, "log10_per_second": {"r²SCAN+rVV10": 8.0, "HSE06-D3(BJ)": 6.8, "rev-vdW-DF2": 9.1, "RPBE": 8.8}, "spread_in_decades": 2.3}, {"celsius": 600, "log10_per_second": {"r²SCAN+rVV10": 9.1, "HSE06-D3(BJ)": 8.2, "rev-vdW-DF2": 10.0, "RPBE": 9.8}, "spread_in_decades": 1.8}, {"celsius": 800, "log10_per_second": {"r²SCAN+rVV10": 9.9, "HSE06-D3(BJ)": 9.1, "rev-vdW-DF2": 10.6, "RPBE": 10.4}, "spread_in_decades": 1.5}, {"celsius": 1000, "log10_per_second": {"r²SCAN+rVV10": 10.4, "HSE06-D3(BJ)": 9.7, "rev-vdW-DF2": 11.0, "RPBE": 10.8}, "spread_in_decades": 1.3}]}, {"of": "Backwards from the path's end over saddle 4.", "rates": [{"celsius": 400, "log10_per_second": {"r²SCAN+rVV10": -0.3, "HSE06-D3(BJ)": -0.9, "rev-vdW-DF2": 2.2, "RPBE": 1.6}, "spread_in_decades": 3.1}, {"celsius": 600, "log10_per_second": {"r²SCAN+rVV10": 2.8, "HSE06-D3(BJ)": 2.4, "rev-vdW-DF2": 4.8, "RPBE": 4.3}, "spread_in_decades": 2.4}, {"celsius": 800, "log10_per_second": {"r²SCAN+rVV10": 4.8, "HSE06-D3(BJ)": 4.5, "rev-vdW-DF2": 6.4, "RPBE": 6.0}, "spread_in_decades": 1.9}, {"celsius": 1000, "log10_per_second": {"r²SCAN+rVV10": 6.2, "HSE06-D3(BJ)": 5.9, "rev-vdW-DF2": 7.5, "RPBE": 7.2}, "spread_in_decades": 1.6}]}]}, "notes": ["Where two minima follow each other on the path, the saddle between them wasn't located. They can differ in conformation or in bonding.", "HSE06-D3(BJ)'s values are less sure, since the program warned of saddle 7 and intermediate 8 (dispersion reference change, gap may close).", "rev-vdW-DF2's values are less sure, since the program warned of intermediate 8 (unconfirmed state).", "RPBE's values are less sure, since the program warned of intermediate 8 (unconfirmed state)."], "states": {"about": "All of these are r²SCAN+rVV10's, unless a key names another method. An atom's number is its place in the cell, and a bonded neighbour is any atom within about 1.3 times the sum of the covalent radii, which at a saddle can be a mere contact. Energies count from the surface before the step, with any arriving gas far away. An imaginary wavenumber is from DFT's curvature along a direction that the optimiser's model gave, so its size is a lower limit. Bader's charges are left out where their basins were doubtful, and on a slab with covalent bonds between like atoms, where their signs can mislead. Löwdin's are on another scale, and are too positive by the electrons that their orbitals miss, as their mean shows. Atoms' moments are Hirshfeld's. A slab's gap and edges are those of the whole thin slab at its k-points, surface states and underside included, so they aren't the material's own. Those points omit Γ, so they can overstate even the slab's gap, and serve only to compare states. The dipole is the whole cell's, and is positive where its positive end is on top.", "in_order": [{"state": "the surface before the step", "is": "a minimum", "energy_eV": 0.0, "bonded_neighbours_Å": {"Ge11": "Si27 2.36, Ge12 2.47, Bi23 2.68", "Bi23": "Si38 2.67, Si39 2.70, Ge11 2.68, Ge7 2.78"}, "loewdin_charges_e": {"Ge11": 0.16, "Bi23": 0.29, "mean of all atoms": 0.04}, "moments_muB": {"cell": 1.0, "Ge8": 0.52}, "gap_eV": {"r²SCAN+rVV10": 0.39, "HSE06-D3(BJ)": 0.69}, "band_edges_from_the_vacuum_eV": {"r²SCAN+rVV10": {"highest_filled": -4.86, "lowest_empty": -4.46}, "HSE06-D3(BJ)": {"highest_filled": -4.9, "lowest_empty": -4.21}}, "dipole_e_Å": -0.12}, {"state": "the path's start", "is": "a minimum", "energy_eV": 0.0}, {"state": "saddle 1", "is": "a saddle", "energy_eV": 0.44, "imaginary_wavenumber_per_cm": 91, "bonded_neighbours_Å": {"Ge11": "Si27 2.40, Si39 2.75, Ge12 2.51, Bi23 2.65", "Bi23": "Ge11 2.65, Ge7 2.77, Si38 2.72, Si39 3.23"}, "loewdin_charges_e": {"Ge11": 0.06, "Bi23": 0.32, "mean of all atoms": 0.04}, "moments_muB": {"cell": 1.0, "Ge8": 0.16, "Bi23": 0.13}, "gap_eV": {"r²SCAN+rVV10": 0.23, "HSE06-D3(BJ)": 0.44}, "dipole_e_Å": -0.08, "other_bonds_since_the_reactants": "Ge11–Si39 formed"}, {"state": "intermediate 1", "is": "a minimum", "energy_eV": 0.29, "other_bonds_since_the_reactants": "Ge11–Si39 formed, and Bi23–Si39 parted"}, {"state": "intermediate 2", "is": "a minimum", "energy_eV": 0.18, "other_bonds_since_the_reactants": "Ge11–Si39 formed, and Bi23–Si39 parted"}, {"state": "saddle 2", "is": "a saddle", "energy_eV": 0.26, "imaginary_wavenumber_per_cm": 147, "bonded_neighbours_Å": {"Ge11": "Si27 2.42, Si39 2.51, Ge12 2.53, Bi23 2.69", "Bi23": "Ge11 2.69, Ge7 2.75, Si38 2.76, Si22 3.35"}, "loewdin_charges_e": {"Ge11": -0.01, "Bi23": 0.27, "mean of all atoms": 0.04}, "moments_muB": {"cell": 1.0, "Ge12": 0.27, "Ge7": 0.24}, "gap_eV": {"r²SCAN+rVV10": 0.23, "HSE06-D3(BJ)": 0.42}, "dipole_e_Å": -0.01, "other_bonds_since_the_reactants": "Ge11–Si39 formed, and Bi23–Si39 parted"}, {"state": "intermediate 3", "is": "a minimum", "energy_eV": 0.13, "other_bonds_since_the_reactants": "Ge11–Si39 formed, and Bi23–Si39 parted"}, {"state": "saddle 3", "is": "a saddle", "energy_eV": 0.16, "imaginary_wavenumber_per_cm": 39, "bonded_neighbours_Å": {"Ge11": "Si27 2.43, Si39 2.53, Ge12 2.57, Bi23 2.72", "Bi23": "Ge7 2.70, Ge11 2.72, Si38 2.77"}, "loewdin_charges_e": {"Ge11": -0.01, "Bi23": 0.27, "mean of all atoms": 0.04}, "moments_muB": {"cell": 1.0, "Ge7": 0.27, "Ge8": 0.18}, "gap_eV": {"r²SCAN+rVV10": 0.41, "HSE06-D3(BJ)": 0.66}, "dipole_e_Å": 0.03, "other_bonds_since_the_reactants": "Ge11–Si39 formed, and Bi23–Si39 parted"}, {"state": "intermediate 4", "is": "a minimum", "energy_eV": 0.13, "other_bonds_since_the_reactants": "Ge11–Si39 formed, and Bi23–Si39 parted"}, {"state": "saddle 4", "is": "a saddle", "energy_eV": 0.67, "imaginary_wavenumber_per_cm": 93, "bonded_neighbours_Å": {"Ge11": "Si39 2.48, Si27 2.48, Si38 2.74, Bi23 2.69, Ge12 2.86", "Bi23": "Ge7 2.67, Ge11 2.69, Si38 3.13"}, "loewdin_charges_e": {"Ge11": -0.06, "Bi23": 0.25, "mean of all atoms": 0.04}, "moments_muB": {"cell": 1.0, "Bi23": 0.37, "Ge7": 0.19, "Ge12": 0.11}, "gap_eV": {"r²SCAN+rVV10": 0.44, "HSE06-D3(BJ)": 0.63}, "dipole_e_Å": 0.05, "other_bonds_since_the_reactants": "Ge11–Si38 and Ge11–Si39 formed, and Bi23–Si39 parted"}, {"state": "intermediate 5", "is": "a minimum", "energy_eV": 0.42, "other_bonds_since_the_reactants": "Ge11–Si38 and Ge11–Si39 formed, and Ge11–Ge12, Bi23–Si38 and Bi23–Si39 parted"}, {"state": "saddle 5", "is": "a saddle", "energy_eV": 0.45, "imaginary_wavenumber_per_cm": 44, "bonded_neighbours_Å": {"Ge11": "Si38 2.46, Si39 2.48, Si27 2.56, Bi23 2.72", "Bi23": "Ge7 2.68, Ge11 2.72"}, "loewdin_charges_e": {"Ge11": -0.08, "Bi23": 0.21, "mean of all atoms": 0.04}, "moments_muB": {"cell": 1.0, "Bi23": 0.63}, "gap_eV": {"r²SCAN+rVV10": 0.59, "HSE06-D3(BJ)": 0.9}, "dipole_e_Å": 0.1, "other_bonds_since_the_reactants": "Ge11–Si38 and Ge11–Si39 formed, and Ge11–Ge12, Bi23–Si38 and Bi23–Si39 parted"}, {"state": "intermediate 6", "is": "a minimum", "energy_eV": 0.17, "other_bonds_since_the_reactants": "Ge11–Si38, Ge11–Si39 and Ge12–Bi23 formed, and Ge11–Ge12, Bi23–Si38 and Bi23–Si39 parted"}, {"state": "saddle 6", "is": "a saddle", "energy_eV": 0.25, "imaginary_wavenumber_per_cm": 79, "bonded_neighbours_Å": {"Ge11": "Si38 2.46, Si39 2.47, Si27 2.56, Bi23 2.70", "Bi23": "Ge11 2.70, Ge7 2.75, Ge12 3.00"}, "loewdin_charges_e": {"Ge11": -0.07, "Bi23": 0.26, "mean of all atoms": 0.04}, "moments_muB": {"cell": 1.0, "Ge12": 0.29, "Ge8": 0.19}, "gap_eV": {"r²SCAN+rVV10": 0.34, "HSE06-D3(BJ)": 0.58}, "dipole_e_Å": 0.09, "other_bonds_since_the_reactants": "Ge11–Si38, Ge11–Si39 and Ge12–Bi23 formed, and Ge11–Ge12, Bi23–Si38 and Bi23–Si39 parted"}, {"state": "intermediate 7", "is": "a minimum", "energy_eV": 0.21, "other_bonds_since_the_reactants": "Ge11–Si38, Ge11–Si39 and Ge12–Bi23 formed, and Ge11–Ge12, Bi23–Si38 and Bi23–Si39 parted"}, {"state": "saddle 7", "is": "a saddle", "energy_eV": 0.38, "imaginary_wavenumber_per_cm": 61, "bonded_neighbours_Å": {"Ge11": "Si39 2.39, Si38 2.41, Si27 2.77, Bi23 2.66", "Bi23": "Ge11 2.66, Ge12 2.91, Ge7 2.97"}, "loewdin_charges_e": {"Ge11": -0.05, "Bi23": 0.35, "mean of all atoms": 0.04}, "moments_muB": {"cell": 1.0, "Ge8": 0.3, "Ge7": 0.14}, "gap_eV": {"r²SCAN+rVV10": 0.34, "HSE06-D3(BJ)": 0.56}, "dipole_e_Å": 0.04, "other_bonds_since_the_reactants": "Ge11–Si38, Ge11–Si39 and Ge12–Bi23 formed, and Ge11–Ge12, Bi23–Si38 and Bi23–Si39 parted"}, {"state": "intermediate 8", "is": "a minimum", "energy_eV": -0.89, "bonded_neighbours_Å": {"Ge11": "Si39 2.38, Si38 2.40, Ge7 2.57, Bi23 2.75", "Bi23": "Si27 2.71, Ge11 2.75, Ge12 2.87"}, "loewdin_charges_e": {"Ge11": -0.04, "Bi23": 0.2, "mean of all atoms": 0.04}, "moments_muB": {"cell": 1.0}, "gap_eV": {"r²SCAN+rVV10": 0.16, "HSE06-D3(BJ)": 0.34}, "dipole_e_Å": -0.09, "other_bonds_since_the_reactants": "Ge7–Ge11, Ge11–Si38, Ge11–Si39, Ge12–Bi23 and Bi23–Si27 formed, and Ge7–Bi23, Ge11–Ge12, Ge11–Si27, Bi23–Si38 and Bi23–Si39 parted"}, {"state": "the path's end", "is": "a minimum", "energy_eV": -1.16, "bonded_neighbours_Å": {"Ge11": "Si39 2.38, Si38 2.40, Ge7 2.50, Bi23 2.73", "Bi23": "Si27 2.68, Ge11 2.73, Ge12 2.79"}, "loewdin_charges_e": {"Ge11": -0.07, "Bi23": 0.22, "mean of all atoms": 0.04}, "moments_muB": {"cell": 1.0, "Ge12": 0.52}, "gap_eV": {"r²SCAN+rVV10": 0.72, "HSE06-D3(BJ)": 1.05}, "dipole_e_Å": -0.01, "other_bonds_since_the_reactants": "Ge7–Ge11, Ge11–Si38, Ge11–Si39, Ge12–Bi23 and Bi23–Si27 formed, and Ge7–Bi23, Ge11–Ge12, Ge11–Si27, Bi23–Si38 and Bi23–Si39 parted"}]}, "structures": {"about": "Positions in Å of the reacting groups and the atoms that hold them, with the vacuum along +z. The slab is periodic in its plane, so two bonded atoms may be printed a cell apart. The minima and saddles are r²SCAN+rVV10's.", "the path's start": "Ge7 8.44 3.50 15.71; Ge11 8.82 7.91 14.73; Ge12 11.19 7.71 15.41; Si22 3.68 5.90 13.78; Bi23 7.67 5.58 14.05; Si27 7.78 9.80 13.79; Si38 5.57 5.78 12.40; Si39 9.71 5.76 12.30", "saddle 1": "Ge7 8.50 3.28 15.73; Ge11 8.79 7.56 14.51; Ge12 11.12 7.72 15.45; Si22 3.67 5.88 13.72; Bi23 7.19 5.45 14.60; Si27 7.83 9.60 13.70; Si38 5.61 5.74 12.41; Si39 9.58 5.90 12.47", "saddle 2": "Ge7 8.43 3.52 15.37; Ge11 8.53 7.26 14.26; Ge12 10.84 7.70 15.19; Si22 3.63 5.88 13.67; Bi23 6.62 5.58 15.14; Si27 7.80 9.50 13.67; Si38 5.68 5.72 12.56; Si39 9.66 5.93 12.46", "saddle 3": "Ge7 8.48 3.81 14.73; Ge11 8.63 7.30 14.32; Ge12 10.94 7.70 15.37; Si22 3.60 5.88 13.68; Bi23 6.61 5.70 15.18; Si27 7.82 9.50 13.68; Si38 5.66 5.73 12.58; Si39 9.64 5.92 12.46", "saddle 4": "Ge7 8.62 3.75 14.83; Ge11 7.94 6.97 13.86; Ge12 10.50 7.59 14.97; Si22 3.72 5.92 13.74; Bi23 6.62 5.35 15.56; Si27 7.73 9.43 13.63; Si38 5.79 5.84 12.59; Si39 9.65 5.88 12.43", "saddle 5": "Ge7 8.78 3.80 15.00; Ge11 7.70 6.75 13.72; Ge12 10.64 7.58 15.14; Si22 3.77 5.93 13.80; Bi23 7.73 5.89 16.30; Si27 7.72 9.30 13.63; Si38 5.74 5.89 12.49; Si39 9.63 5.88 12.43", "saddle 6": "Ge7 8.79 3.95 14.96; Ge11 7.74 6.79 13.68; Ge12 11.11 7.46 15.42; Si22 3.77 5.94 13.81; Bi23 8.45 6.35 16.25; Si27 7.72 9.34 13.59; Si38 5.76 5.88 12.53; Si39 9.63 5.88 12.38", "saddle 7": "Ge7 8.50 4.04 15.29; Ge11 7.77 6.50 13.53; Ge12 11.32 7.54 15.52; Si22 3.75 5.92 13.81; Bi23 8.53 6.91 16.05; Si27 7.76 9.26 13.68; Si38 5.70 5.84 12.48; Si39 9.70 5.87 12.26", "the path's end": "Ge7 8.17 3.79 15.44; Ge11 7.75 5.65 13.82; Ge12 10.85 7.69 15.06; Si22 3.76 5.90 13.79; Bi23 8.10 7.72 15.56; Si27 7.77 9.72 13.80; Si38 5.74 5.76 12.51; Si39 9.58 5.78 12.30"}, "run_times": ["r²SCAN+rVV10 relaxation in our DFT code, with the learned potential PET-MAD choosing the steps, 5 runs (144 atoms): 291 to 1,525 s each on 16 vCPUs (AMD EPYC, Intel Xeon).", "r²SCAN+rVV10 single point in our DFT code, with a search for lower electronic states, 22 runs (144 atoms): 196 to 512 s each on 16 vCPUs (AMD EPYC, Intel Xeon).", "search for the step's paths with the learned potential PET-MAD and D3(BJ) (144 atoms): 9,056 s on 16 vCPUs (AMD EPYC).", "r²SCAN+rVV10 search for saddles and their ends in our DFT code, with the learned potential PET-MAD choosing the steps (144 atoms): 19,243 s on 16 vCPUs (AMD EPYC).", "rev-vdW-DF2 single point in our DFT code, with a search for lower electronic states (144 atoms): 111 s on 16 vCPUs (AMD EPYC).", "RPBE single point in our DFT code, with a search for lower electronic states (144 atoms): 116 s on 16 vCPUs (AMD EPYC).", "HSE06-D3(BJ) single point in our DFT code, with a search for lower electronic states (144 atoms): 22 s on one H200.", "rev-vdW-DF2 single points on 9 structures in our DFT code, with a search for lower electronic states (144 atoms): 1,363 s on 16 vCPUs (AMD EPYC).", "RPBE single points on 9 structures in our DFT code, with a search for lower electronic states (144 atoms): 1,530 s on 16 vCPUs (AMD EPYC).", "HSE06-D3(BJ) single points on 9 structures in our DFT code, with a search for lower electronic states (144 atoms): 198 s on one H200.", "r²SCAN+rVV10 force constants by finite differences in our DFT code, 10 runs (144 atoms): 1,215 to 2,082 s each on 16 vCPUs (AMD EPYC, Intel Xeon)."]}